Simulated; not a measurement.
{"material": "YNi₅ on 4H-SiC(000-1)", "family": "contacts to silicon carbide", "design": {"semiconductor": "4H-SiC", "face": "(000-1)", "contact": "YNi5"}, "name": "YNi₅ on 4H-SiC(000-1)", "semiconductor": "4H-SiC", "semiconductor_face": "(000-1)", "contact": "YNi5", "contact_structure": "relaxed from COD 1537724", "contact_space_group": "P6/mmm", "spin": "collinear, started from parallel moments", "terminating_element": null, "segregated_element": null, "method": "Periodic cells of alternating semiconductor and contact, each with two interfaces and its own orientation of the contact, which takes the strain. The learned potential PET-MAD chose each cell's endings and arrangement. Our DFT code then relaxed all but the semiconductor's middle in r²SCAN (PAW, 480 eV). A barrier joins r²SCAN's Fermi level to the bulk's HSE06 band edges through the electrostatic potential in that middle, with spin–orbit coupling in the valence edge. It is the named face's, and the interface energy is the mean of that face's and the opposite one's. The interface energy is against the bulk semiconductor and the strained contact, whose strain energy is r²SCAN's, at the chemical potentials given, which are in the middle of any range that is left free, and against the pure element for any added atoms. What any stress in that crystal adds to their difference is taken out. The comparison with measurements doesn't test that strain energy. The interface energy with no reservoir has each cell at the potentials that favour it least, of those that the two crystals allow. A relaxation has settled once its forces are under 0.12 eV/Å and the next step promises under 0.03 eV, or once they are under 0.35 eV/Å and two steps have gained under 0.03 eV.", "check_against_measurements": {"summary": "This method failed its comparison with measurements on such contacts. Against 8 published barriers of cleanly laid or reacted contacts on bare 6H-SiC, it was 0.39 eV off (root mean square), and 0.18 eV too high on average. Seven more, on oxygen-covered 3C-SiC, were 0.71 eV too low. Over all 15, the difference between two contacts was 0.51 eV off, which is worse than the 0.41 eV of predicting none, and had the right sign in only 12 of 23 pairs that differ by 0.2 eV or more. Most compounds, and interface energies, are unchecked. The calculated gaps are 0.11 to 0.14 eV under the measured ones in Hara's thesis (Kyoto University). So these values are this method's, and aren't known to be a real contact's.", "properties": {}}, "notes": ["on this polar face the barrier is rough, as the potential's slope in the semiconductor's middle is followed in a straight line to the face", "every interface is clean and at 0 K; the search lets the outer 3 to 4 Å of each crystal mix, which for a reactive metal can take up most or all of the contact, as that may be only 11 Å thick", "the search is short and can miss the lowest arrangement, and the barriers have no image lowering or band bending", "the k-mesh is shifted to leave out the zone's centre, so states at a band's very edge aren't sampled; a negative barrier means that the Fermi level lies in the band, and its size is rough", "VASP supplied the band edges' small steps from the k-mesh to the true extrema, and the spin–orbit shift", "the search could add or remove outer atoms, so the element that meets the contact needn't be the one that usually ends this face"], "electron_barrier_eV": 1.14, "hole_barrier_eV": 1.99, "hse06_band_gap_eV": 3.14, "interface_energy_J_per_m2": 1.07, "interface_energy_with_no_reservoir_J_per_m2": 1.51, "values_are": "means over the cells", "cells_without_a_result": 0, "barrier_standard_error_eV": 0.19, "barrier_standard_error_is": "from the 0.27 eV by which such a contact's cells usually scatter", "chemical_potentials_against_the_elements_eV": {"Si": -0.36, "C": -0.36, "Y": -0.9, "Ni": -0.18}, "cells": [{"contact_face": "(0001)", "contact_strains_percent": [-3.0, -3.0], "area_angstrom2": 57.4, "formula": "C56Ni58Si64Y12", "electron_barrier_eV": 1.06, "hole_barrier_eV": 2.08, "interface_energy_J_per_m2": 0.93, "rough_electron_barrier_at_the_opposite_face_eV": 1.54, "k_mesh": [4, 4, 1], "largest_force_eV_per_angstrom": 0.048, "relaxation_settled": true, "thickest_mixed_layer_angstrom": 0.4, "contact_atoms": 70, "contact_atoms_over_3.6_angstrom_from_the_semiconductors": 45, "structure_from_the_learned_potential": {"lattice_angstrom": [[6.152, 5.327, 0.0], [-7.689, 2.664, 0.0], [-2.547, -2.796, 37.687]], "species": ["Ni", "Ni", "Ni", "Ni", "Ni", "Ni", "Ni", "Ni", "Ni", "Y", "Y", "Y", "Si", "Ni", "Ni", "Ni", "Ni", "Si", "Si", "Si", "Si", "Si", "Si", "Si", "C", "C", "C", "C", "C", "C", "C", "Si", "Si", "Si", "Si", "Si", "Si", "Si", "C", "C", "C", "C", "C", "C", "C", "Si", "Si", "Si", "Si", "Si", "Si", "Si", "C", "C", "C", "C", "C", "C", "C", "Si", "Si", "Si", "Si", "Si", "Si", "Si", "C", "C", "C", "C", "C", "C", "C", "Si", "Si", "Si", "Si", "Si", "Si", "Si", "C", "C", "C", "C", "C", "C", "C", "Si", "Si", "Si", "Si", "Si", "Si", "Si", "C", "C", "C", "C", "C", "C", "C", "Si", "Si", "Si", "Si", "Si", "Si", "Si", "C", "C", "C", "C", "C", "C", "C", "Si", "Si", "Si", "Si", "Si", "Si", "Si", "C", "C", "C", "C", "C", "C", "C", "Si", "Si", "Si", "Si", "Si", "Si", "Si", "Ni", "Ni", "Ni", "Ni", "Ni", "Ni", "Ni", "Ni", "Ni", "Ni", "Ni", "Ni", "Ni", "Ni", "Ni", "Y", "Y", "Y", "Ni", "Ni", "Ni", "Ni", "Ni", "Ni", "Ni", "Ni", "Ni", "Y", "Ni", "Ni", "Y", "Ni", "Ni", "Y", "Ni", "Ni", "Ni", "Ni", "Ni", "Ni", "Ni", "Ni", "Ni", "Ni", "Ni", "Y", "Ni", "Ni", "Y", "Ni", "Ni", "Y", "Ni", "Ni"], "cartesian_positions_angstrom": [[2.0, 4.562, -14.756], [-3.357, 1.481, -14.742], [-1.782, 5.868, -14.604], [4.333, 4.962, -14.635], [-2.602, 3.713, -14.528], [-7.139, 2.767, -14.512], [-4.896, 3.307, -14.476], [1.153, 2.338, -14.418], [-0.295, 4.097, -14.358], [-1.39, 1.609, -12.97], [1.063, 6.199, -12.877], [3.2, 3.201, -12.836], [-1.772, 7.046, -12.698], [-3.662, 3.206, -12.437], [-1.73, 4.793, -12.363], [-6.286, 3.529, -12.11], [0.269, 3.498, -11.925], [3.062, 5.337, -10.522], [-4.582, 2.706, -10.43], [-2.953, 5.268, -10.39], [-1.558, 7.982, -10.381], [1.554, 2.622, -10.365], [-0.1, 5.299, -10.368], [-1.583, 2.775, -10.362], [3.128, 3.532, -9.878], [1.503, 6.213, -9.867], [-1.563, 0.927, -9.856], [-6.151, 3.532, -9.76], [0.01, 3.546, -9.725], [-1.54, 6.248, -9.666], [-3.094, 3.565, -9.644], [3.093, 3.552, -7.921], [1.53, 6.215, -7.92], [-1.55, 0.902, -7.91], [-6.153, 3.545, -7.861], [0.008, 3.548, -7.845], [-1.533, 6.225, -7.815], [-3.082, 3.556, -7.804], [1.554, 4.442, -7.286], [4.604, 4.455, -7.266], [-3.087, 1.763, -7.262], [-0.007, 1.767, -7.261], [-4.627, 4.456, -7.248], [0.015, 7.105, -7.242], [-1.529, 4.44, -7.225], [-0.004, 1.772, -5.354], [1.546, 4.442, -5.366], [-4.62, 4.451, -5.349], [4.608, 4.448, -5.358], [-3.08, 1.769, -5.356], [-1.533, 4.44, -5.336], [0.009, 7.105, -5.346], [-6.153, 3.554, -4.723], [3.077, 3.558, -4.724], [-3.08, 3.551, -4.727], [-1.539, 6.222, -4.725], [-1.541, 0.891, -4.724], [0.008, 3.551, -4.727], [1.539, 6.211, -4.722], [-6.152, 3.552, -2.832], [3.076, 3.552, -2.832], [-3.076, 3.552, -2.832], [-1.538, 6.215, -2.832], [-1.538, 0.888, -2.832], [0.0, 3.552, -2.832], [1.538, 6.215, -2.832], [-4.614, 2.664, -2.209], [-3.076, 5.327, -2.209], [-1.538, 2.664, -2.209], [0.0, 5.327, -2.209], [0.0, 0.0, -2.209], [1.538, 2.664, -2.209], [3.076, 5.327, -2.209], [-4.614, 2.664, -0.315], [-3.076, 5.327, -0.315], [-1.538, 2.664, -0.315], [0.0, 5.327, -0.315], [0.0, 0.0, -0.315], [1.538, 2.664, -0.315], [3.076, 5.327, -0.315], [-6.152, 3.552, 0.315], [3.076, 3.552, 0.315], [-3.076, 3.552, 0.315], [-1.538, 6.215, 0.315], [-1.538, 0.888, 0.315], [0.0, 3.552, 0.315], [1.538, 6.215, 0.315], [-6.152, 3.552, 2.203], [3.076, 3.552, 2.203], [-3.076, 3.552, 2.203], [-1.538, 6.215, 2.203], [-1.538, 0.888, 2.203], [0.0, 3.552, 2.203], [1.538, 6.215, 2.203], [0.0, 1.776, 2.826], [1.538, 4.44, 2.826], [-4.614, 4.44, 2.826], [4.614, 4.44, 2.826], [-3.076, 1.776, 2.826], [-1.538, 4.44, 2.826], [0.0, 7.103, 2.826], [-0.006, 1.758, 4.728], [1.535, 4.435, 4.703], [-4.614, 4.439, 4.72], [4.601, 4.453, 4.728], [-3.058, 1.779, 4.728], [-1.54, 4.443, 4.703], [0.004, 7.102, 4.703], [-6.146, 3.537, 5.36], [3.062, 3.553, 5.36], [-3.067, 3.562, 5.36], [-1.546, 6.226, 5.324], [-1.538, 0.887, 5.441], [-0.006, 3.538, 5.324], [1.552, 6.215, 5.324], [-0.017, 3.524, 7.185], [1.568, 6.212, 7.185], [-1.553, 6.24, 7.185], [3.038, 3.555, 7.243], [-6.138, 3.514, 7.244], [-3.053, 3.579, 7.244], [-1.538, 0.886, 7.402], [-0.001, 5.325, 7.697], [1.499, 2.624, 7.844], [-4.562, 2.646, 7.844], [-3.09, 5.377, 7.844], [3.019, 5.298, 7.953], [-1.533, 2.724, 7.953], [-1.486, 7.953, 7.954], [-0.001, 5.326, 9.492], [1.294, 2.484, 9.702], [-3.111, 5.628, 9.702], [-4.335, 2.544, 9.702], [2.732, 5.15, 9.892], [-1.519, 3.049, 9.893], [-1.213, 7.782, 9.894], [-5.685, 3.559, 11.074], [2.847, 3.143, 11.074], [-3.316, 3.952, 11.076], [1.013, 6.356, 11.079], [-1.4, 5.689, 11.081], [0.381, 3.932, 11.081], [-2.744, 1.578, 11.098], [-0.337, 1.585, 11.1], [4.617, 4.824, 11.1], [0.743, 2.573, 13.066], [-4.138, 2.021, 13.061], [-2.758, 6.064, 13.062], [-1.539, 0.888, 13.114], [-0.002, 5.329, 13.118], [-4.616, 4.441, 13.129], [-1.89, 3.511, 13.382], [-6.78, 2.546, 13.382], [2.515, 4.599, 13.379], [4.838, 4.867, 15.127], [1.012, 6.248, 15.133], [-1.306, 5.746, 15.134], [0.288, 3.991, 15.138], [-3.603, 5.32, 15.164], [1.806, 2.211, 15.173], [-4.359, 3.123, 15.164], [-0.485, 1.758, 15.13], [-2.822, 1.364, 15.13], [-6.667, 2.663, 17.172], [-0.003, 5.338, 17.117], [-2.572, 6.217, 17.132], [2.556, 4.44, 17.169], [-4.595, 4.433, 17.162], [0.506, 2.658, 17.14], [-2.042, 3.55, 17.172], [-1.542, 0.881, 17.112], [-4.101, 1.783, 17.135], [4.865, 4.881, 19.127], [1.023, 6.221, 19.127], [-1.288, 5.78, 19.124], [0.248, 4.005, 19.121], [-3.578, 5.331, 19.144], [1.801, 2.211, 19.116], [-4.348, 3.101, 19.149], [-0.525, 1.765, 19.128], [-2.822, 1.324, 19.118], [-6.662, 2.683, 21.067], [-0.037, 5.418, 21.12], [-2.556, 6.255, 21.177], [2.534, 4.415, 21.043], [-4.563, 4.441, 21.124], [0.538, 2.649, 21.061], [-2.037, 3.551, 21.053], [-1.634, 0.809, 21.151], [-4.056, 1.733, 21.152]]}, "structure_relaxed_in_r2scan": {"lattice_angstrom": [[6.152, 5.327, 0.0], [-7.689, 2.664, 0.0], [-2.559, -2.729, 37.745]], "species": ["Ni", "Ni", "Ni", "Ni", "Ni", "Ni", "Ni", "Ni", "Ni", "Y", "Y", "Y", "Si", "Ni", "Ni", "Ni", "Ni", "Si", "Si", "Si", "Si", "Si", "Si", "Si", "C", "C", "C", "C", "C", "C", "C", "Si", "Si", "Si", "Si", "Si", "Si", "Si", "C", "C", "C", "C", "C", "C", "C", "Si", "Si", "Si", "Si", "Si", "Si", "Si", "C", "C", "C", "C", "C", "C", "C", "Si", "Si", "Si", "Si", "Si", "Si", "Si", "C", "C", "C", "C", "C", "C", "C", "Si", "Si", "Si", "Si", "Si", "Si", "Si", "C", "C", "C", "C", "C", "C", "C", "Si", "Si", "Si", "Si", "Si", "Si", "Si", "C", "C", "C", "C", "C", "C", "C", "Si", "Si", "Si", "Si", "Si", "Si", "Si", "C", "C", "C", "C", "C", "C", "C", "Si", "Si", "Si", "Si", "Si", "Si", "Si", "C", "C", "C", "C", "C", "C", "C", "Si", "Si", "Si", "Si", "Si", "Si", "Si", "Ni", "Ni", "Ni", "Ni", "Ni", "Ni", "Ni", "Ni", "Ni", "Ni", "Ni", "Ni", "Ni", "Ni", "Ni", "Y", "Y", "Y", "Ni", "Ni", "Ni", "Ni", "Ni", "Ni", "Ni", "Ni", "Ni", "Y", "Ni", "Ni", "Y", "Ni", "Ni", "Y", "Ni", "Ni", "Ni", "Ni", "Ni", "Ni", "Ni", "Ni", "Ni", "Ni", "Ni", "Y", "Ni", "Ni", "Y", "Ni", "Ni", "Y", "Ni", "Ni"], "cartesian_positions_angstrom": [[2.023, 4.492, -14.756], [-3.318, 1.416, -14.751], [-1.778, 5.799, -14.614], [4.357, 4.91, -14.684], [-2.574, 3.644, -14.564], [-7.13, 2.697, -14.565], [-4.87, 3.226, -14.519], [1.2, 2.257, -14.538], [-0.284, 4.044, -14.556], [-1.376, 1.496, -12.895], [1.158, 6.136, -12.821], [3.321, 3.151, -12.846], [-1.643, 6.941, -12.688], [-3.616, 3.185, -12.479], [-1.512, 4.64, -12.3], [-6.265, 3.438, -12.246], [0.61, 3.312, -12.465], [3.065, 5.346, -10.546], [-4.59, 2.736, -10.437], [-2.967, 5.271, -10.372], [-1.534, 7.989, -10.376], [1.449, 2.691, -10.43], [-0.128, 5.261, -10.374], [-1.572, 2.837, -10.391], [3.092, 3.541, -9.896], [1.485, 6.222, -9.889], [-1.55, 0.949, -9.879], [-6.16, 3.58, -9.763], [-0.021, 3.563, -9.629], [-1.548, 6.259, -9.658], [-3.099, 3.571, -9.626], [3.078, 3.556, -7.939], [1.515, 6.221, -7.939], [-1.552, 0.916, -7.928], [-6.161, 3.565, -7.868], [-0.011, 3.558, -7.803], [-1.545, 6.237, -7.816], [-3.091, 3.566, -7.801], [1.548, 4.454, -7.271], [4.59, 4.466, -7.269], [-3.095, 1.769, -7.266], [-0.017, 1.771, -7.238], [-4.635, 4.465, -7.238], [0.007, 7.118, -7.242], [-1.548, 4.457, -7.194], [-0.01, 1.771, -5.35], [1.545, 4.449, -5.365], [-4.627, 4.454, -5.349], [4.599, 4.453, -5.364], [-3.085, 1.77, -5.362], [-1.543, 4.448, -5.328], [0.006, 7.11, -5.352], [-6.157, 3.556, -4.715], [3.073, 3.56, -4.717], [-3.086, 3.552, -4.72], [-1.544, 6.23, -4.719], [-1.547, 0.893, -4.717], [0.004, 3.554, -4.721], [1.534, 6.216, -4.718], [-6.152, 3.552, -2.832], [3.076, 3.552, -2.832], [-3.076, 3.552, -2.832], [-1.538, 6.215, -2.832], [-1.538, 0.888, -2.832], [0.0, 3.552, -2.832], [1.538, 6.215, -2.832], [-4.614, 2.664, -2.209], [-3.076, 5.327, -2.209], [-1.538, 2.664, -2.209], [0.0, 5.327, -2.209], [0.0, 0.0, -2.209], [1.538, 2.664, -2.209], [3.076, 5.327, -2.209], [-4.614, 2.664, -0.315], [-3.076, 5.327, -0.315], [-1.538, 2.664, -0.315], [0.0, 5.327, -0.315], [0.0, 0.0, -0.315], [1.538, 2.664, -0.315], [3.076, 5.327, -0.315], [-6.152, 3.552, 0.315], [3.076, 3.552, 0.315], [-3.076, 3.552, 0.315], [-1.538, 6.215, 0.315], [-1.538, 0.888, 0.315], [0.0, 3.552, 0.315], [1.538, 6.215, 0.315], [-6.152, 3.552, 2.203], [3.076, 3.552, 2.203], [-3.076, 3.552, 2.203], [-1.538, 6.215, 2.203], [-1.538, 0.888, 2.203], [0.0, 3.552, 2.203], [1.538, 6.215, 2.203], [0.0, 1.776, 2.826], [1.538, 4.44, 2.826], [-4.614, 4.44, 2.826], [4.614, 4.44, 2.826], [-3.076, 1.776, 2.826], [-1.538, 4.44, 2.826], [0.0, 7.103, 2.826], [-0.005, 1.76, 4.731], [1.535, 4.436, 4.708], [-4.614, 4.44, 4.722], [4.603, 4.452, 4.731], [-3.06, 1.779, 4.731], [-1.54, 4.444, 4.708], [0.004, 7.103, 4.708], [-6.145, 3.539, 5.356], [3.062, 3.553, 5.356], [-3.068, 3.563, 5.356], [-1.544, 6.226, 5.324], [-1.538, 0.888, 5.435], [-0.006, 3.54, 5.323], [1.55, 6.215, 5.323], [-0.015, 3.526, 7.19], [1.566, 6.213, 7.189], [-1.55, 6.237, 7.192], [3.042, 3.554, 7.244], [-6.138, 3.518, 7.245], [-3.055, 3.578, 7.244], [-1.536, 0.886, 7.4], [0.001, 5.324, 7.703], [1.502, 2.626, 7.839], [-4.564, 2.648, 7.84], [-3.089, 5.374, 7.839], [3.021, 5.298, 7.942], [-1.535, 2.725, 7.946], [-1.483, 7.953, 7.947], [0.007, 5.321, 9.504], [1.31, 2.507, 9.696], [-3.105, 5.604, 9.697], [-4.357, 2.543, 9.697], [2.745, 5.157, 9.874], [-1.525, 3.035, 9.88], [-1.218, 7.783, 9.881], [-5.691, 3.566, 11.066], [2.857, 3.156, 11.063], [-3.315, 3.94, 11.07], [1.04, 6.339, 11.085], [-1.399, 5.725, 11.081], [0.338, 3.909, 11.088], [-2.74, 1.567, 11.098], [-0.34, 1.583, 11.093], [4.623, 4.832, 11.093], [0.746, 2.578, 13.076], [-4.138, 2.028, 13.07], [-2.764, 6.061, 13.069], [-1.531, 0.888, 13.136], [-0.002, 5.318, 13.128], [-4.618, 4.444, 13.15], [-1.887, 3.508, 13.373], [-6.78, 2.539, 13.368], [2.515, 4.613, 13.367], [4.837, 4.866, 15.128], [1.013, 6.249, 15.136], [-1.306, 5.745, 15.135], [0.29, 3.989, 15.141], [-3.604, 5.323, 15.168], [1.809, 2.217, 15.18], [-4.359, 3.127, 15.164], [-0.48, 1.756, 15.143], [-2.818, 1.371, 15.134], [-6.67, 2.662, 17.176], [-0.004, 5.332, 17.122], [-2.576, 6.213, 17.14], [2.557, 4.446, 17.177], [-4.601, 4.433, 17.168], [0.521, 2.66, 17.155], [-2.041, 3.547, 17.179], [-1.545, 0.876, 17.124], [-4.104, 1.794, 17.134], [4.868, 4.878, 19.132], [1.022, 6.216, 19.129], [-1.287, 5.772, 19.132], [0.25, 4.004, 19.14], [-3.583, 5.331, 19.152], [1.8, 2.216, 19.144], [-4.354, 3.102, 19.148], [-0.523, 1.768, 19.139], [-2.826, 1.327, 19.127], [-6.67, 2.686, 21.098], [-0.034, 5.424, 21.145], [-2.546, 6.231, 21.17], [2.542, 4.415, 21.095], [-4.539, 4.413, 21.142], [0.525, 2.657, 21.095], [-2.036, 3.541, 21.101], [-1.62, 0.813, 21.142], [-4.1, 1.755, 21.139]]}}, {"contact_face": "(10-10)", "contact_strains_percent": [2.1, -4.8], "area_angstrom2": 73.7, "formula": "C72Ni77Si82Y16", "electron_barrier_eV": 1.22, "hole_barrier_eV": 1.91, "interface_energy_J_per_m2": 1.2, "rough_electron_barrier_at_the_opposite_face_eV": 1.55, "k_mesh": [4, 4, 1], "largest_force_eV_per_angstrom": 0.115, "relaxation_settled": true, "thickest_mixed_layer_angstrom": 0.4, "contact_atoms": 93, "contact_atoms_over_3.6_angstrom_from_the_semiconductors": 67, "structure_from_the_learned_potential": {"lattice_angstrom": [[9.227, 0.0, 0.0], [4.614, 7.991, 0.0], [-2.308, 0.328, 38.992]], "species": ["Ni", "Ni", "Ni", "Ni", "Ni", "Ni", "Ni", "Ni", "Ni", "Ni", "Ni", "Ni", "Ni", "Ni", "Ni", "Ni", "Y", "Y", "Y", "Y", "Ni", "Ni", "Ni", "Ni", "Si", "Ni", "Si", "Si", "Si", "Si", "Si", "Si", "Si", "Si", "Si", "C", "C", "C", "C", "C", "C", "C", "C", "C", "Si", "Si", "Si", "Si", "Si", "Si", "Si", "Si", "Si", "C", "C", "C", "C", "C", "C", "C", "C", "C", "Si", "Si", "Si", "Si", "Si", "Si", "Si", "Si", "Si", "C", "C", "C", "C", "C", "C", "C", "C", "C", "Si", "Si", "Si", "Si", "Si", "Si", "Si", "Si", "Si", "C", "C", "C", "C", "C", "C", "C", "C", "C", "Si", "Si", "Si", "Si", "Si", "Si", "Si", "Si", "Si", "C", "C", "C", "C", "C", "C", "C", "C", "C", "Si", "Si", "Si", "Si", "Si", "Si", "Si", "Si", "Si", "C", "C", "C", "C", "C", "C", "C", "C", "C", "Si", "Si", "Si", "Si", "Si", "Si", "Si", "Si", "Si", "C", "C", "C", "C", "C", "C", "C", "C", "C", "Si", "Si", "Si", "Si", "Si", "Si", "Si", "Si", "Si", "C", "C", "C", "C", "C", "C", "C", "C", "C", "Si", "Si", "Si", "Si", "Si", "Si", "Si", "Si", "Si", "Ni", "Ni", "Ni", "Ni", "Ni", "Ni", "Ni", "Ni", "Ni", "Ni", "Ni", "Ni", "Y", "Y", "Ni", "Ni", "Ni", "Ni", "Y", "Y", "Ni", "Ni", "Ni", "Ni", "Ni", "Ni", "Ni", "Ni", "Ni", "Ni", "Ni", "Ni", "Ni", "Ni", "Ni", "Ni", "Y", "Y", "Y", "Y", "Ni", "Ni", "Ni", "Ni", "Ni", "Ni", "Ni", "Ni", "Ni", "Ni", "Ni", "Ni", "Ni", "Ni", "Ni", "Ni", "Ni", "Ni", "Ni", "Ni", "Y", "Y", "Y", "Y", "Ni", "Ni", "Ni", "Ni"], "cartesian_positions_angstrom": [[3.837, 1.011, -15.772], [8.463, 1.009, -15.771], [3.821, 5.004, -15.776], [8.48, 5.004, -15.775], [11.917, 7.007, -15.08], [9.608, 7.008, -15.078], [4.994, 7.012, -15.058], [7.304, 7.014, -15.053], [2.679, 2.994, -15.048], [9.62, 2.993, -15.047], [4.99, 3.005, -15.053], [7.311, 3.006, -15.047], [6.148, 4.995, -14.596], [6.15, 1.035, -14.561], [10.76, 5.034, -14.332], [1.535, 0.964, -14.223], [8.195, 4.932, -13.057], [4.102, 4.925, -13.057], [4.006, 1.048, -13.014], [8.297, 1.048, -13.013], [10.764, 7.263, -12.92], [10.765, 3.028, -12.881], [6.142, 6.805, -12.869], [6.149, 2.919, -12.785], [10.763, 5.197, -12.13], [1.54, 0.883, -11.768], [10.766, 7.908, -10.607], [6.152, 5.381, -10.515], [7.618, 2.726, -10.485], [4.687, 2.727, -10.482], [10.766, 2.729, -10.476], [4.642, 7.964, -10.354], [7.664, 7.966, -10.353], [12.239, 5.312, -10.236], [9.295, 5.311, -10.235], [7.67, 0.889, -9.904], [4.634, 0.89, -9.902], [7.709, 6.202, -9.777], [4.597, 6.201, -9.774], [6.152, 3.62, -9.743], [3.098, 3.525, -9.745], [9.205, 3.524, -9.745], [1.538, 0.899, -9.72], [10.767, 6.266, -9.623], [7.683, 0.892, -7.942], [4.621, 0.892, -7.94], [6.152, 3.577, -7.873], [7.691, 6.21, -7.863], [4.613, 6.21, -7.862], [3.084, 3.539, -7.862], [9.22, 3.538, -7.863], [1.538, 0.897, -7.858], [10.766, 6.234, -7.791], [6.152, 1.78, -7.298], [6.152, 7.102, -7.262], [3.089, 1.766, -7.261], [9.214, 1.766, -7.261], [9.214, 7.125, -7.247], [12.317, 7.125, -7.247], [4.61, 4.443, -7.238], [7.693, 4.443, -7.239], [10.765, 4.429, -7.24], [6.152, 1.775, -5.374], [7.691, 4.442, -5.348], [9.221, 7.116, -5.35], [9.22, 1.773, -5.358], [10.766, 4.434, -5.347], [12.31, 7.116, -5.35], [3.083, 1.773, -5.358], [4.613, 4.442, -5.347], [6.152, 7.104, -5.354], [7.686, 0.894, -4.722], [9.226, 3.548, -4.721], [10.765, 6.22, -4.728], [1.538, 0.89, -4.729], [3.077, 3.548, -4.721], [4.615, 6.219, -4.72], [4.618, 0.894, -4.722], [6.152, 3.55, -4.727], [7.689, 6.218, -4.72], [7.69, 0.888, -2.832], [9.227, 3.552, -2.832], [10.765, 6.215, -2.832], [1.538, 0.888, -2.832], [3.076, 3.552, -2.832], [4.614, 6.215, -2.832], [4.614, 0.888, -2.832], [6.152, 3.552, -2.832], [7.69, 6.215, -2.832], [0.0, 0.0, -2.209], [1.538, 2.664, -2.209], [3.076, 5.327, -2.209], [3.076, 0.0, -2.209], [4.614, 2.664, -2.209], [6.152, 5.327, -2.209], [6.152, 0.0, -2.209], [7.69, 2.664, -2.209], [9.227, 5.327, -2.209], [0.0, 0.0, -0.315], [1.538, 2.664, -0.315], [3.076, 5.327, -0.315], [3.076, 0.0, -0.315], [4.614, 2.664, -0.315], [6.152, 5.327, -0.315], [6.152, 0.0, -0.315], [7.69, 2.664, -0.315], [9.227, 5.327, -0.315], [7.69, 0.888, 0.315], [9.227, 3.552, 0.315], [10.765, 6.215, 0.315], [1.538, 0.888, 0.315], [3.076, 3.552, 0.315], [4.614, 6.215, 0.315], [4.614, 0.888, 0.315], [6.152, 3.552, 0.315], [7.69, 6.215, 0.315], [7.69, 0.888, 2.203], [9.227, 3.552, 2.203], [10.765, 6.215, 2.203], [1.538, 0.888, 2.203], [3.076, 3.552, 2.203], [4.614, 6.215, 2.203], [4.614, 0.888, 2.203], [6.152, 3.552, 2.203], [7.69, 6.215, 2.203], [6.152, 1.776, 2.826], [7.69, 4.44, 2.826], [9.227, 7.103, 2.826], [9.227, 1.776, 2.826], [10.765, 4.44, 2.826], [12.303, 7.103, 2.826], [3.076, 1.776, 2.826], [4.614, 4.44, 2.826], [6.152, 7.103, 2.826], [6.152, 1.781, 4.7], [7.69, 4.439, 4.723], [9.233, 7.093, 4.726], [9.23, 1.784, 4.707], [10.765, 4.444, 4.731], [12.298, 7.093, 4.726], [3.073, 1.784, 4.707], [4.613, 4.44, 4.723], [6.152, 7.09, 4.72], [7.691, 0.89, 5.311], [9.227, 3.562, 5.37], [10.765, 6.204, 5.414], [1.537, 0.881, 5.321], [3.076, 3.561, 5.37], [4.606, 6.208, 5.375], [4.612, 0.891, 5.31], [6.151, 3.55, 5.358], [7.696, 6.208, 5.375], [4.599, 0.899, 7.166], [7.702, 0.9, 7.166], [1.537, 0.859, 7.184], [6.151, 3.539, 7.249], [9.22, 3.568, 7.266], [3.082, 3.57, 7.266], [7.705, 6.21, 7.273], [4.597, 6.21, 7.274], [10.764, 6.195, 7.345], [6.151, 0.034, 7.784], [1.538, 2.633, 7.796], [3.084, 0.007, 7.828], [9.218, 0.006, 7.828], [7.694, 2.653, 7.842], [4.608, 2.652, 7.842], [6.152, 5.322, 7.861], [9.211, 5.321, 8.013], [3.091, 5.323, 8.014], [6.149, 0.308, 9.595], [1.54, 2.378, 9.609], [3.254, 0.269, 9.707], [6.151, 5.323, 9.718], [9.048, 0.269, 9.708], [7.877, 2.399, 9.719], [4.425, 2.396, 9.72], [9.017, 5.327, 9.997], [3.288, 5.328, 9.997], [7.332, 4.017, 11.071], [4.971, 4.015, 11.072], [4.973, 6.643, 11.066], [7.328, 6.645, 11.066], [9.557, 7.35, 11.101], [11.971, 7.352, 11.1], [9.561, 3.316, 11.119], [2.74, 3.319, 11.12], [6.152, 1.818, 11.177], [1.537, 0.853, 11.181], [10.764, 5.338, 11.539], [6.151, 5.331, 12.581], [8.458, 1.337, 13.129], [3.843, 1.337, 13.13], [10.765, 7.364, 13.222], [10.764, 3.307, 13.233], [6.151, 3.167, 13.237], [6.151, 7.498, 13.237], [3.691, 5.335, 13.345], [8.613, 5.338, 13.345], [1.537, 1.373, 14.724], [6.15, 1.3, 14.722], [6.15, 5.331, 14.83], [10.765, 5.332, 14.783], [7.303, 7.348, 15.372], [11.922, 7.327, 15.382], [7.303, 3.315, 15.373], [2.695, 3.338, 15.385], [9.605, 7.327, 15.383], [4.997, 7.349, 15.371], [9.605, 3.338, 15.387], [4.996, 3.315, 15.371], [3.842, 1.336, 16.015], [8.456, 1.337, 16.009], [8.426, 5.331, 16.111], [3.871, 5.333, 16.114], [6.154, 1.344, 17.512], [1.531, 1.338, 17.513], [10.759, 5.336, 17.532], [6.153, 5.337, 17.573], [8.449, 7.344, 17.514], [13.076, 7.35, 17.512], [8.448, 3.318, 17.519], [3.85, 3.318, 17.512], [3.843, 1.338, 18.952], [8.456, 1.336, 18.985], [8.462, 5.335, 18.968], [3.836, 5.329, 18.941], [9.611, 7.336, 19.646], [4.994, 7.327, 19.647], [9.607, 3.333, 19.652], [4.997, 3.333, 19.65], [11.916, 7.328, 19.64], [7.302, 7.335, 19.654], [2.685, 3.332, 19.642], [7.305, 3.335, 19.66], [6.166, 1.338, 20.324], [1.515, 1.336, 20.325], [10.749, 5.332, 20.327], [6.161, 5.332, 20.345], [8.455, 1.348, 21.804], [3.842, 1.325, 21.715], [3.839, 5.347, 21.71], [8.458, 5.328, 21.77], [10.776, 7.334, 21.779], [6.134, 7.335, 21.784], [10.765, 3.333, 21.788], [6.145, 3.331, 21.794]]}, "structure_relaxed_in_r2scan": {"lattice_angstrom": [[9.227, 0.0, 0.0], [4.614, 7.991, 0.0], [-2.308, 0.341, 39.001]], "species": ["Ni", "Ni", "Ni", "Ni", "Ni", "Ni", "Ni", "Ni", "Ni", "Ni", "Ni", "Ni", "Ni", "Ni", "Ni", "Ni", "Y", "Y", "Y", "Y", "Ni", "Ni", "Ni", "Ni", "Si", "Ni", "Si", "Si", "Si", "Si", "Si", "Si", "Si", "Si", "Si", "C", "C", "C", "C", "C", "C", "C", "C", "C", "Si", "Si", "Si", "Si", "Si", "Si", "Si", "Si", "Si", "C", "C", "C", "C", "C", "C", "C", "C", "C", "Si", "Si", "Si", "Si", "Si", "Si", "Si", "Si", "Si", "C", "C", "C", "C", "C", "C", "C", "C", "C", "Si", "Si", "Si", "Si", "Si", "Si", "Si", "Si", "Si", "C", "C", "C", "C", "C", "C", "C", "C", "C", "Si", "Si", "Si", "Si", "Si", "Si", "Si", "Si", "Si", "C", "C", "C", "C", "C", "C", "C", "C", "C", "Si", "Si", "Si", "Si", "Si", "Si", "Si", "Si", "Si", "C", "C", "C", "C", "C", "C", "C", "C", "C", "Si", "Si", "Si", "Si", "Si", "Si", "Si", "Si", "Si", "C", "C", "C", "C", "C", "C", "C", "C", "C", "Si", "Si", "Si", "Si", "Si", "Si", "Si", "Si", "Si", "C", "C", "C", "C", "C", "C", "C", "C", "C", "Si", "Si", "Si", "Si", "Si", "Si", "Si", "Si", "Si", "Ni", "Ni", "Ni", "Ni", "Ni", "Ni", "Ni", "Ni", "Ni", "Ni", "Ni", "Ni", "Y", "Y", "Ni", "Ni", "Ni", "Ni", "Y", "Y", "Ni", "Ni", "Ni", "Ni", "Ni", "Ni", "Ni", "Ni", "Ni", "Ni", "Ni", "Ni", "Ni", "Ni", "Ni", "Ni", "Y", "Y", "Y", "Y", "Ni", "Ni", "Ni", "Ni", "Ni", "Ni", "Ni", "Ni", "Ni", "Ni", "Ni", "Ni", "Ni", "Ni", "Ni", "Ni", "Ni", "Ni", "Ni", "Ni", "Y", "Y", "Y", "Y", "Ni", "Ni", "Ni", "Ni"], "cartesian_positions_angstrom": [[3.828, 0.998, -15.76], [8.472, 1.0, -15.766], [3.816, 4.991, -15.771], [8.483, 4.992, -15.774], [11.92, 7.003, -15.087], [9.612, 6.998, -15.086], [4.995, 6.998, -15.055], [7.308, 7.003, -15.048], [2.68, 2.977, -15.045], [9.619, 2.977, -15.042], [4.983, 2.987, -15.056], [7.317, 2.992, -15.058], [6.149, 4.977, -14.596], [6.149, 1.019, -14.578], [10.766, 5.028, -14.328], [1.535, 0.949, -14.212], [8.191, 4.896, -13.05], [4.109, 4.887, -13.049], [4.035, 1.057, -12.979], [8.267, 1.06, -12.981], [10.765, 7.228, -12.906], [10.766, 3.021, -12.865], [6.143, 6.776, -12.825], [6.156, 2.95, -12.752], [10.764, 5.168, -12.128], [1.537, 0.86, -11.767], [10.766, 7.922, -10.573], [6.15, 5.376, -10.532], [7.618, 2.74, -10.508], [4.683, 2.739, -10.506], [10.765, 2.725, -10.464], [4.626, 7.97, -10.361], [7.676, 7.97, -10.36], [12.244, 5.322, -10.242], [9.286, 5.32, -10.241], [7.668, 0.903, -9.885], [4.636, 0.902, -9.886], [7.703, 6.208, -9.773], [4.6, 6.209, -9.771], [6.151, 3.624, -9.741], [3.094, 3.534, -9.74], [9.208, 3.533, -9.74], [1.538, 0.906, -9.721], [10.765, 6.265, -9.617], [7.683, 0.897, -7.939], [4.621, 0.896, -7.939], [6.152, 3.579, -7.882], [7.692, 6.209, -7.867], [4.611, 6.21, -7.866], [3.083, 3.541, -7.864], [9.22, 3.54, -7.864], [1.538, 0.899, -7.866], [10.766, 6.237, -7.791], [6.152, 1.784, -7.286], [6.152, 7.104, -7.259], [3.087, 1.768, -7.254], [9.217, 1.768, -7.254], [9.215, 7.126, -7.239], [12.317, 7.126, -7.238], [4.611, 4.444, -7.23], [7.694, 4.444, -7.23], [10.766, 4.434, -7.233], [6.152, 1.777, -5.374], [7.691, 4.442, -5.348], [9.221, 7.116, -5.35], [9.221, 1.773, -5.359], [10.766, 4.434, -5.348], [12.31, 7.116, -5.35], [3.083, 1.773, -5.359], [4.613, 4.442, -5.348], [6.152, 7.103, -5.357], [7.686, 0.894, -4.718], [9.226, 3.549, -4.716], [10.765, 6.22, -4.724], [1.538, 0.889, -4.726], [3.077, 3.549, -4.716], [4.615, 6.218, -4.716], [4.618, 0.894, -4.718], [6.152, 3.55, -4.722], [7.689, 6.218, -4.716], [7.69, 0.888, -2.832], [9.227, 3.552, -2.832], [10.765, 6.215, -2.832], [1.538, 0.888, -2.832], [3.076, 3.552, -2.832], [4.614, 6.215, -2.832], [4.614, 0.888, -2.832], [6.152, 3.552, -2.832], [7.69, 6.215, -2.832], [0.0, 0.0, -2.209], [1.538, 2.664, -2.209], [3.076, 5.327, -2.209], [3.076, 0.0, -2.209], [4.614, 2.664, -2.209], [6.152, 5.327, -2.209], [6.152, 0.0, -2.209], [7.69, 2.664, -2.209], [9.227, 5.327, -2.209], [0.0, 0.0, -0.315], [1.538, 2.664, -0.315], [3.076, 5.327, -0.315], [3.076, 0.0, -0.315], [4.614, 2.664, -0.315], [6.152, 5.327, -0.315], [6.152, 0.0, -0.315], [7.69, 2.664, -0.315], [9.227, 5.327, -0.315], [7.69, 0.888, 0.315], [9.227, 3.552, 0.315], [10.765, 6.215, 0.315], [1.538, 0.888, 0.315], [3.076, 3.552, 0.315], [4.614, 6.215, 0.315], [4.614, 0.888, 0.315], [6.152, 3.552, 0.315], [7.69, 6.215, 0.315], [7.69, 0.888, 2.203], [9.227, 3.552, 2.203], [10.765, 6.215, 2.203], [1.538, 0.888, 2.203], [3.076, 3.552, 2.203], [4.614, 6.215, 2.203], [4.614, 0.888, 2.203], [6.152, 3.552, 2.203], [7.69, 6.215, 2.203], [6.152, 1.776, 2.826], [7.69, 4.44, 2.826], [9.227, 7.103, 2.826], [9.227, 1.776, 2.826], [10.765, 4.44, 2.826], [12.303, 7.103, 2.826], [3.076, 1.776, 2.826], [4.614, 4.44, 2.826], [6.152, 7.103, 2.826], [6.151, 1.782, 4.703], [7.689, 4.439, 4.726], [9.232, 7.092, 4.728], [9.23, 1.784, 4.711], [10.765, 4.445, 4.734], [12.298, 7.093, 4.728], [3.073, 1.784, 4.711], [4.613, 4.439, 4.726], [6.151, 7.092, 4.723], [7.69, 0.89, 5.307], [9.227, 3.561, 5.367], [10.765, 6.206, 5.41], [1.538, 0.882, 5.319], [3.074, 3.561, 5.368], [4.606, 6.209, 5.369], [4.612, 0.89, 5.308], [6.151, 3.548, 5.357], [7.695, 6.209, 5.369], [4.6, 0.901, 7.165], [7.704, 0.901, 7.164], [1.538, 0.865, 7.184], [6.151, 3.542, 7.256], [9.218, 3.57, 7.269], [3.083, 3.57, 7.27], [7.705, 6.213, 7.274], [4.598, 6.214, 7.274], [10.765, 6.2, 7.35], [6.152, 0.042, 7.787], [1.536, 2.635, 7.797], [3.084, 0.012, 7.82], [9.219, 0.012, 7.821], [7.695, 2.65, 7.84], [4.607, 2.65, 7.84], [6.151, 5.327, 7.849], [9.209, 5.325, 8.004], [3.093, 5.326, 8.004], [6.163, 0.327, 9.6], [1.528, 2.364, 9.61], [3.254, 0.266, 9.696], [6.148, 5.322, 9.699], [9.053, 0.265, 9.698], [7.87, 2.394, 9.717], [4.423, 2.393, 9.716], [9.026, 5.32, 9.984], [3.276, 5.327, 9.985], [7.336, 4.032, 11.058], [4.96, 4.029, 11.062], [4.962, 6.622, 11.047], [7.344, 6.623, 11.048], [9.554, 7.357, 11.083], [11.979, 7.353, 11.094], [9.546, 3.311, 11.107], [2.748, 3.311, 11.099], [6.143, 1.864, 11.158], [1.543, 0.802, 11.147], [10.763, 5.338, 11.482], [6.15, 5.335, 12.581], [8.457, 1.334, 13.102], [3.843, 1.336, 13.101], [10.765, 7.352, 13.228], [10.761, 3.318, 13.233], [6.159, 3.172, 13.25], [6.145, 7.496, 13.243], [3.689, 5.339, 13.337], [8.611, 5.327, 13.335], [1.539, 1.371, 14.733], [6.146, 1.303, 14.734], [6.15, 5.332, 14.829], [10.763, 5.332, 14.787], [7.306, 7.348, 15.365], [11.924, 7.331, 15.385], [7.309, 3.318, 15.368], [2.698, 3.338, 15.386], [9.601, 7.328, 15.384], [4.99, 7.347, 15.363], [9.603, 3.333, 15.388], [4.993, 3.318, 15.366], [3.843, 1.337, 16.012], [8.456, 1.336, 16.014], [8.436, 5.333, 16.114], [3.864, 5.332, 16.114], [6.151, 1.339, 17.516], [1.534, 1.336, 17.516], [10.761, 5.333, 17.535], [6.151, 5.336, 17.581], [8.451, 7.342, 17.52], [13.076, 7.346, 17.521], [8.451, 3.32, 17.523], [3.848, 3.323, 17.519], [3.842, 1.339, 18.959], [8.455, 1.335, 18.987], [8.463, 5.336, 18.972], [3.834, 5.329, 18.954], [9.61, 7.336, 19.658], [4.994, 7.325, 19.661], [9.607, 3.335, 19.655], [4.997, 3.335, 19.662], [11.917, 7.326, 19.653], [7.304, 7.333, 19.664], [2.686, 3.332, 19.657], [7.305, 3.336, 19.661], [6.168, 1.338, 20.333], [1.516, 1.336, 20.334], [10.75, 5.331, 20.338], [6.163, 5.332, 20.357], [8.457, 1.341, 21.812], [3.841, 1.331, 21.733], [3.839, 5.338, 21.734], [8.459, 5.328, 21.787], [10.78, 7.334, 21.794], [6.136, 7.335, 21.798], [10.759, 3.332, 21.799], [6.152, 3.329, 21.801]]}}], "notes_on_the_results": {"notes": ["the search could add or remove atoms at the chemical potentials given, as if from a reservoir, and the interface energy includes what that gained; had the two crystals been their only source, with pure elements left over, the same cells would give 1.51 J/m², or less if those elements reacted in turn", "the learned potential has no spin; in r²SCAN the moments were started parallel, and some may have turned over; no other start was tried, though another order may lie lower, and the real crystal may be antiferromagnetic or nonmagnetic"]}, "run_times": ["structure search with the learned potential PET-MAD, 3 runs (190 to 247 atoms): 993 to 1,281 s each on 16 vCPUs (AMD EPYC).", "r²SCAN relaxation in our DFT code, 2 runs (190 to 247 atoms): 464 to 1,241 s each on 16 vCPUs (Intel Xeon).", "r²SCAN single point in our DFT code (190 atoms): 26,453 s on 16 vCPUs (Intel Xeon).", "r²SCAN single point in our DFT code (247 atoms): 517 s on 60 vCPUs (Intel Xeon).", "r²SCAN relaxation of the bulk contact, strained and unstrained, in our DFT code, 2 runs (6 atoms): 244 to 458 s each on 4 vCPUs (Intel Xeon)."]}